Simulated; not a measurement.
{"formula": "La2Mg3Cu2Al", "space_group": "Cm", "property": "Bader charges", "method": {"name": "r²SCAN, with Bader's analysis of the density", "program": "our DFT code", "known_error": "In our tests on over 100 crystals, our DFT code's and VASP's mean charges of an element differed by 0.01 e in the median, and by about 0.3 e at most, in perchlorates, where our DFT code's match a calculation with all the electrons."}, "notes": ["Sites are numbered by element in the order of the structure's list, and are given only where an element's atoms differ by 0.05 e or more.", "A Bader charge is not an oxidation state: in a salt it's usually smaller, and in an alloy it also counts how the atoms share the space.", "Our own script averages the atoms' charges, and gives any maximum of the density on a bond between two like atoms of a non-metal or metalloid to those atoms.", "Electrons between the atoms, as in an electride, count as an atom's unless the density has a maximum there."], "structure": {"cell": {"a": 10.259, "b": 4.485, "c": 7.79, "beta": 91.06}, "sites": [["La", "2a", 0, 0, 0], ["La", "2a", 0.115, 0, 0.5151], ["Mg", "2a", 0.4013, 0, 0.3068], ["Mg", "2a", 0.406, 0, 0.7006], ["Mg", "2a", 0.7088, 0, 0.1978], ["Cu", "2a", 0.2788, 0, 0.9872], ["Cu", "2a", 0.824, 0, 0.5202], ["Al", "2a", 0.7094, 0, 0.8104]], "relaxed_in": "r²SCAN", "starting_structure": "a calculated one from the Open Quantum Materials Database"}, "values": {"mean_charges_e": {"La": 1.08, "Mg": 1.02, "Cu": -2.38, "Al": -0.45}, "charges_of_unlike_sites_e": {"Mg1": 0.98, "Mg2": 1.29, "Mg3": 0.79, "Cu1": -2.14, "Cu2": -2.62}, "mean_basin_volumes_Å3": {"La": 26.6, "Mg": 11.8, "Cu": 33.0, "Al": 24.8}}, "ground_state": {"method": "r²SCAN", "program": "our DFT code", "energy_above_hull_meV_per_atom": 28, "magnetic_order": "none"}, "run_times": {"this_property": ["Our DFT code, r²SCAN single point with Bader charges (8 atoms, 540 k-points): 21 s on 16 vCPUs (AMD EPYC)."]}}